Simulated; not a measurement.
{"formula": "Cu2ZnGeS4", "space_group": "I-4", "property": "point defect", "of": {"defect": "Al on Zn's site"}, "method": {"name": "HSE06 supercell at one k-point, with the atoms held where r²SCAN left them after a search in PBEsol, and corrected for its size", "program": "VASP 6.6.1, with our DFT code for the band gap and the permittivities, and pydefect 0.10.1 for the correction", "known_error": "Twenty donors' levels were 0.13 eV from measured ones on average, but the eight deeper than 0.1 eV were 0.3 off and the worst 1.2."}, "notes": ["Charges from +1 to −1 were calculated, in a supercell of 48 atoms whose images lie 9.9 Å apart. There, at one mean-value k-point, away from Γ, VASP relaxed eight defect structures with PBEsol, and then, with r²SCAN, the best at each charge that the defect held. A relaxation stops, often at its first step in the second functional, once it is predicted to gain under 4 meV more in the first or 8 meV in the second, and that gain is counted. One that runs out of steps may have up to 50 meV left. The size correction (after Kumagai and Oba) uses a static permittivity of 10.3 to 10.7 by axis.", "Only the nearest neighbours are listed, so longer bonds may be left out.", "The remaining notes are on the crystal's structure and ground state.", "r²SCAN puts Cu's and Ag's filled d levels too high, so such a compound's gap is typically 0.6 to 1.1 eV too narrow, and can close."], "caution": "Some of these results are doubtful; see the notes after them.", "values": {"host_band_gap_eV": 1.9, "stable_charges": null, "transition_levels": [{"charges": "+1/-1", "above_valence_band_eV": null, "below_conduction_band_eV": null}]}, "structure": {"cell": {"a": 5.308, "c": 10.526}, "sites": [["Cu", "2a", 0, 0, 0], ["Cu", "2c", 0, 0.5, 0.25], ["Zn", "2b", 0, 0, 0.5], ["Ge", "2d", 0, 0.5, 0.75], ["S", "8g", 0.2423, 0.2501, 0.8729]], "relaxed_in": "r²SCAN", "starting_structure": "a calculated one from the Materials Cloud three-dimensional crystals database, as copied in the data set Massive Atomic Diversity"}, "ground_state": {"method": "r²SCAN", "program": "our DFT code", "energy_above_hull_meV_per_atom": 0, "magnetic_order": "none"}, "notes_on_the_results": {"notes": ["VASP then ran HSE06 on two of the defect's structures and on the perfect cell, with the atoms held. Those are the states that were stable in r²SCAN or might become so, and the hybrid hasn't tested any other charge. The valence-band top is the perfect cell's highest level, moved by r²SCAN's step from its k-point to the true top, and the gap of 1.9 eV is HSE06's by our DFT code.", "The study in r²SCAN has these doubts. At a charge of −1, but for the move of the conduction-band bottom to HSE06's, electrons are bound hardly more deeply than in the perfect crystal, if at all, and may lie on the host. So that charge isn't counted. Whether a charge more negative than 0 is stable isn't known, since that turns on an energy that this method can't give. The hybrid ran only on its structures, so a level beside a charge of −1 isn't settled here either.", "As the Fermi level rises through the gap, the defect's charge seems to go from +1 to −1. (+1/−1) isn't settled: at a charge of 0, the search for a trapped electron found only one that has at most a quarter of its orbital on any one atom, and whose depth this method can't give. Whatever that state's energy, the charges +1 and −1 cross 1.83 eV above the valence-band top and 0.07 eV below the conduction-band bottom, so the donor level is at least that deep. The charge of −1 may not be stable at all, since the state at a charge of 0 may lie lower.", "Counting from the valence-band top, the study from r²SCAN's energies, in the same gap, has (+1/−1) unsettled at 1.73 eV. Not all of that study's levels are settled.", "At a charge of +1, it has 4 S at 2.27 Å, where Zn had 4 S at 2.33 Å. At a charge of −1, it has 4 S at 2.15 to 2.29 Å, where Zn had 4 S at 2.33 Å."]}, "run_times": {"this_property": ["Our DFT code, r²SCAN single point (8 atoms, 75 k-points): 6 s on 4 vCPUs (AMD EPYC).", "Our DFT code, HSE06 single point with band energies (8 atoms, 5×5×5 k-mesh, bands at 1 k-point): 59 s on 16 vCPUs (AMD EPYC).", "Our DFT code, r²SCAN single point with band energies (8 atoms, 128 k-points, bands at 4 k-points): 8 s on 4 vCPUs (AMD EPYC).", "Our DFT code, r²SCAN DFPT Γ-point phonons, permittivity and Born charges with their ground state (8 atoms, 144 k-points, 9×9×9 k-mesh for the density and further k-points of its own for the field's response): 57 s on 16 vCPUs (AMD EPYC).", "pydefect, finite-size charge corrections, 12 runs: 2 to 3 s each on 4 vCPUs (AMD EPYC), summing to 29 s.", "Its runs, timed or not, include those on the perfect crystal, and the semilocal search for the defect's structures."]}}